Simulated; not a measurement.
{"formula": "HfZn4", "space_group": "Imma", "property": "orbital make-up of the electronic states", "method": {"name": "r²SCAN, with Löwdin's projections of the states", "program": "our DFT code", "known_error": "In our tests on 61 crystals, our DFT code and VASP agreed within 0.05 eV on a centre and 1 point on a share nine times in ten, but another choice of orbitals often changes a share by 10 to 60% of itself, and typically moves a centre by 0.1 eV, or by 0.3 for an early metal's d and 0.7 for a metal's p."}, "notes": ["Our DFT code projects the states on free atoms' orbitals, made orthogonal by Löwdin's method, and our own script averages over energy, so counts and shares are approximate.", "A shell's centre is the mean energy of the middle 80% of its filled states, over all its element's atoms, and its marks are the means around their 10% and 90% points. Its count includes its share of the bonds, so a formally empty shell has one too.", "In our tests against measurement (in arXiv:1505.05245 and arXiv:2007.11150), r²SCAN put the d states of Zn and Cd 1.6 to 3.2 eV too high.", "Energies are from the Fermi level, and states are counted down to −17 eV. A shell may have gaps between its marks, so its centre is a mean and needn't be a level. Weight in a distant band can pull a mark far out, and the centre too.", "Densities of states are of both spins, and are converged to about 5%, except beside narrow peaks and in dips. Those at the Fermi level are averaged over about 0.1 eV, so beside a steep edge they take in its tail.", "The rest of the states lies in shells that aren't named, such as most elements' outer s, or in no orbital, as between the atoms. Most metals' empty p shells aren't projected on, so their neighbours' counts and shares take in part of that weight.", "These states are calculated without spin–orbit coupling, which would split Hf 5d."], "values": {"filled_shells": {"Hf 5d": {"electrons_per_atom": 4.1, "centre_eV": -1.99, "lower_mark_eV": -6.3, "upper_mark_eV": -0.3}, "Zn 3d": {"electrons_per_atom": 10.0, "centre_eV": -7.42, "lower_mark_eV": -8.1, "upper_mark_eV": -6.9}}, "states_at_the_fermi_level_per_eV_per_atom": 0.41, "mean_states_per_eV_per_atom_in_ranges_from_the_fermi_level": {"−1.5 to 0 eV": 0.48, "−0.3 to 0 eV": 0.53, "0 to 0.3 eV": 0.29, "0 to 1.5 eV": 0.31}, "shares_at_the_fermi_level_percent": {"Hf 5d": 61, "Zn 3d": 3, "the rest": 36}, "states_at_the_fermi_level_per_eV_per_atom_of_its_element": {"Hf 5d": 1.26, "Zn 3d": 0.016}}, "structure": {"cell": {"a": 4.198, "b": 5.733, "c": 12.957}, "sites": [["Hf", "4e", 0, 0.25, 0.3927], ["Zn", "4a", 0, 0, 0], ["Zn", "4e", 0, 0.25, 0.6128], ["Zn", "8h", 0, 0.0012, 0.8005]], "relaxed_in": "r²SCAN", "starting_structure": "a calculated one from the Alexandria database"}, "ground_state": {"method": "r²SCAN", "program": "our DFT code", "energy_above_hull_meV_per_atom": 34, "magnetic_order": "none"}, "notes_on_the_results": {"notes": ["Within 1.5 eV of the Fermi level the density of states, per eV and atom and averaged over about 0.1 eV, is highest (0.57) at −0.20 eV. It stays above half of that from −2.43 to +0.13 eV, which reaches beyond those 1.5 eV. Within 1.5 eV of the Fermi level it is lowest (0.19) at +0.45 eV."]}, "run_times": {"this_property": ["Our DFT code, r²SCAN single point with density of states (10 atoms, 9×9×9 k-mesh, 17×17×17 k-mesh for the density of states): 48 s on 16 vCPUs (AMD EPYC)."]}}